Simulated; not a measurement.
{"formula": "K4NaH5", "space_group": "R-3m", "property": "spin–orbit splittings at the band edges", "method": {"name": "r²SCAN with spin–orbit coupling", "program": "dft", "known_error": "In our tests on 11 semiconductors with no atom heavier than tellurium, r²SCAN's split-off energies were typically 5% under the measured ones (in Carrier and Wei, arXiv:cond-mat/0403409), while its gaps are usually too narrow, and its spin splittings have had only one test against measurement (Sakano et al., arXiv:1205.3005)."}, "notes": ["The bands, and so the gap, were made self-consistent with spin–orbit coupling, with no atom moved.", "The crystal has an inversion, which with time reversal keeps every level twofold, so no band's spins are split.", "Coordinates of k are in the reciprocal axes of the conventional cell.", "The remaining notes are on the crystal's structure and ground state.", "The gap in r²SCAN is typically 20 to 30% too narrow, by our tests."], "values": {"r²SCAN_gap_without_the_coupling_eV": 3.86, "r²SCAN_gap_with_the_coupling_eV": 3.86, "valence_top_at": "zone-boundary point k = (0, 0.5, 1)", "conduction_bottom_at": "zone-boundary point k = (0.5, 0, 0.5)", "valence_spin_splitting_meV": 0, "valence_spin_splitting_coefficient_α_eV_Å": 0, "conduction_spin_splitting_meV": 0, "conduction_spin_splitting_coefficient_α_eV_Å": 0}, "structure": {"cell": {"a": 3.875, "c": 47.878}, "sites": [["K", "6c", 0, 0, 0.2014], ["K", "6c", 0, 0, 0.3959], ["Na", "3a", 0, 0, 0], ["H", "3b", 0, 0, 0.5], ["H", "6c", 0, 0, 0.0973], ["H", "6c", 0, 0, 0.3056]], "relaxed_in": "r²SCAN", "starting_structure": "a calculated one from the Alexandria database"}, "ground_state": {"method": "r²SCAN", "program": "dft", "energy_above_hull_meV_per_atom": 22, "magnetic_order": "none"}, "notes_on_the_results": {"notes": ["Without the coupling, neither edge is a threefold level that lies clear of the other bands, so no split-off energy is given."]}, "run_times": {"this_property": ["r²SCAN+SOC single point with band energies (10 atoms, 49 k-points, with a search for the band edges over many further k-points): 3 s on 16 vCPUs (AMD EPYC)."]}}